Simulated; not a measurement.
{"formula": "Ba2MgSeO6", "space_group": "Fm-3m", "property": "phonon spectrum", "method": {"name": "harmonic phonons by finite displacements in r²SCAN", "program": "The DFT code for the forces and phonopy 4.13 for the interpolation, with our own scripts for the force constants and sums", "known_error": "In our tests of r²SCAN on insulators without moments, the highest optical frequency at Γ, without any longitudinal shift, was typically 1.3% from the measured one (91 crystals) and the entropy at 298 K 1.2% (62), with nine in ten within about 6 and 4%, but one soft polar mode was 30% too low."}, "notes": ["The force constants are from frozen waves at 6 distinct wavevectors, on a superlattice that is at least 15 Å across.", "The LO–TO splitting is from Born charges and ε∞ found by perturbation theory with r²SCAN.", "The sums over the modes are given whether or not the crystal survives to each temperature, and leave out anharmonicity and thermal expansion.", "An instability between the calculated wavevectors could be missed, as could a weak one to a uniform strain.", "The Debye temperature is that of a Debye spectrum with the same mean frequency, and can lie far from the usual one, which rests on the sound waves.", "The dispersion's lines are in the reciprocal axes of the conventional cell, and run from Γ up to the wave that doubles the primitive cell. A point with * is interpolated, which is least sure for the lowest branches, and can make a real mode imaginary. At ζ = 0 the longitudinal modes have their shift for that direction.", "The remaining notes are on the crystal's structure and ground state.", "The gap in r²SCAN is typically 20 to 30% too narrow, by our tests."], "values": {"has_imaginary_modes": false, "highest_frequency_cm-1": 669, "optical_frequencies_at_gamma_cm-1": [139, 139, 139, 180, 180, 180, 193, 193, 193, 242, 242, 242, 335, 335, 335, 414, 414, 440, 440, 440, 451, 451, 451, 532, 532, 532, 669], "frequencies_at_zone_boundary_cm-1": {"L": [98, 98, 110, 110, 125, 126, 184, 184, 215, 220, 231, 231, 244, 244, 293, 326, 361, 361, 419, 419, 446, 446, 485, 485, 493, 505, 505, 516, 647, 658], "X": [112, 112, 112, 112, 113, 162, 181, 181, 217, 219, 227, 244, 244, 255, 255, 347, 347, 363, 416, 443, 443, 454, 454, 496, 524, 534, 534, 553, 597, 652]}, "dispersion_cm-1": {"(ζ, 0, 0)": {"ζ = 0": [0, 0, 0, 139, 139, 139, 180, 180, 193, 193, 193, 194, 242, 242, 332, 335, 335, 335, 414, 414, 440, 440, 451, 451, 451, 503, 532, 532, 636, 669], "ζ = 1/2": [79, 79, 110, 126, 126, 127, 181, 181, 206, 207, 222, 222, 246, 246, 277, 342, 342, 349, 416, 443, 443, 451, 451, 474, 479, 514, 533, 533, 625, 664], "ζ = 1": [112, 112, 112, 112, 113, 162, 181, 181, 217, 219, 227, 244, 244, 255, 255, 347, 347, 363, 416, 443, 443, 454, 454, 496, 524, 534, 534, 553, 597, 652]}, "(ζ, ζ, 0)": {"ζ = 0": [0, 0, 0, 139, 139, 139, 180, 180, 193, 193, 193, 194, 242, 242, 332, 335, 335, 335, 414, 414, 440, 440, 451, 451, 451, 503, 532, 532, 636, 669], "ζ = 1/2": [79, 100, 112, 126, 126, 135, 182, 192, 200, 223, 227, 229, 242, 249, 284, 336, 350, 362, 419, 437, 442, 448, 469, 485, 496, 505, 516, 534, 634, 658], "ζ = 1": [112, 112, 112, 112, 113, 162, 181, 181, 217, 219, 227, 244, 244, 255, 255, 347, 347, 363, 416, 443, 443, 454, 454, 496, 524, 534, 534, 553, 597, 652]}, "(ζ, ζ, ζ)": {"ζ = 0": [0, 0, 0, 139, 139, 139, 180, 180, 193, 193, 193, 194, 242, 242, 332, 335, 335, 335, 414, 414, 440, 440, 451, 451, 451, 503, 532, 532, 636, 669], "ζ = 1/4*": [58, 58, 107, 128, 131, 131, 183, 183, 192, 204, 214, 214, 240, 240, 317, 331, 348, 348, 423, 423, 447, 447, 456, 456, 470, 513, 523, 523, 641, 666], "ζ = 1/2": [98, 98, 110, 110, 125, 126, 184, 184, 215, 220, 231, 231, 244, 244, 293, 326, 361, 361, 419, 419, 446, 446, 485, 485, 493, 505, 505, 516, 647, 658]}}, "density_of_states": {"bin_width_cm-1": 40, "percent_of_modes": [0, 1, 11, 8, 7, 13, 9, 1, 9, 1, 6, 12, 10, 6, 0, 3, 4]}, "mean_frequency_cm-1": 326, "mean_frequency_by_element_cm-1": {"Ba": 129, "Mg": 249, "Se": 312, "O": 408}, "debye_temperature_of_the_mean_frequency_K": 626, "widest_gap_cm-1": 51, "branch_groups": [{"branches": 6, "range_cm-1": [0, 162], "kinetic_energy_percent": {"Ba": 87}}, {"branches": 12, "range_cm-1": [180, 363], "kinetic_energy_percent": {"O": 60, "Mg": 22, "Se": 11}}, {"branches": 10, "range_cm-1": [414, 553], "kinetic_energy_percent": {"O": 86, "Se": 12}}, {"branches": 2, "range_cm-1": [597, 669], "kinetic_energy_percent": {"O": 92}}], "zero_point_energy_meV_per_atom": 60.7, "vibrational_free_energy_meV_per_atom": {"50 K": 61, "100 K": 59, "200 K": 50, "298 K": 33, "600 K": -57, "1000 K": -233}, "vibrational_entropy_J_per_K_mol_atoms": {"50 K": 1.1, "100 K": 4.8, "200 K": 13.1, "298 K": 20.3, "600 K": 35.7, "1000 K": 48.0}, "isochoric_heat_capacity_J_per_K_mol_atoms": {"50 K": 2.8, "100 K": 8.3, "200 K": 16.0, "298 K": 19.9, "600 K": 23.4, "1000 K": 24.4}, "isochoric_specific_heat_at_298_K_J_per_g_K": 0.419, "mean_on_site_force_constant_N_per_m": {"Ba": 155, "Mg": 96, "Se": 560, "O": 175}, "rms_displacement_along_one_axis_at_298_K_Å": {"Ba": 0.066, "Mg": 0.084, "Se": 0.053, "O": 0.076}, "rms_displacement_along_one_axis_at_0_K_Å": {"Ba": 0.032, "Mg": 0.055, "Se": 0.031, "O": 0.055}}, "structure": {"cell": {"a": 7.967}, "sites": [["Ba", "8c", 0.25, 0.25, 0.25], ["Mg", "4a", 0, 0, 0], ["Se", "4b", 0.5, 0.5, 0.5], ["O", "24e", 0.2701, 0, 0]], "relaxed_in": "r²SCAN", "starting_structure": "a calculated one from the Alexandria database"}, "ground_state": {"method": "r²SCAN", "program": "dft", "energy_above_hull_meV_per_atom": 36, "magnetic_order": "none"}, "notes_on_the_results": {"notes": ["The optical frequencies at Γ are without the shift of the longitudinal modes, which takes none above the highest.", "The zone's boundary is listed only where a wave doubles the cell. The softest mode there has 70% of its kinetic energy on Ba, 16% on Se and 14% on O, and moves the atoms mostly across the wavevector. Ba moves furthest."]}, "run_times": {"this_property": ["r²SCAN single point (10 atoms, 256 k-points): 10 s on 4 vCPUs (AMD EPYC).", "r²SCAN single point, 24 runs: from 8 s (20 atoms, 128 k-points) to 35 s (40 atoms, 64 k-points) on 16 vCPUs (AMD EPYC), summing to 8.9 min.", "r²SCAN DFPT permittivity and Born charges with their ground state (10 atoms, 5×5×5 k-mesh, further k-points of its own for the field's response): 31 s on 4 vCPUs (AMD EPYC).", "phonopy, phonon spectrum and thermal properties from given force constants (10 atoms): 3 s on 4 vCPUs (AMD EPYC).", "phonopy, phonon density of states from given force constants (10 atoms): 3 s on 4 vCPUs (AMD EPYC).", "phonopy, phonon dispersion from given force constants (10 atoms): 2 s on 4 vCPUs (AMD EPYC).", "Together these used 2.4 vCPU-hours."]}}